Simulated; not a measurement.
{"formula": "NaLi2YSb2", "space_group": "P-3m1", "property": "relaxed structure and formation energy", "method": {"name": "r²SCAN", "program": "dft", "known_error": "On compounds other than oxides and halides in our tests, it missed measured formation enthalpies by 0.06 eV per atom and volumes by 1.6% on average. Its competing phases and elements may have used any of our builds. Put on one zero, their energies agreed within 0.13 meV per atom in nine of ten, but about one magnetic run in fifty ended in another state."}, "notes": ["A learned potential took the relaxation's first steps, and DFT finished it. No distortion of lower symmetry was looked for, except any that an order of spins or orbitals brings, so the crystal may be unstable against one.", "The values with spin–orbit coupling rest on a further run, with no atom moved. All the others leave it out.", "The hull is built from a list of measured and predicted phases of these elements, in the same method. Most of those were relaxed by a learned potential and then loosely by DFT, which in a few left the potential's cell as it was.", "In our tests the cohesive energies of 22 transition metals missed by 0.4 eV per atom on average, and a compound carries its elements' errors in proportion.", "Our list of phases has no other structure of this formula, so none was compared.", "With spin–orbit coupling a gap in r²SCAN is usually too narrow, so it needn't be nearer the real one than the gap without."], "caution": "Some of these results are doubtful; see the notes after them.", "structure": {"cell": {"a": 4.619, "c": 7.405}, "sites": [["Na", "1a", 0, 0, 0], ["Li", "2d", "1/3", "2/3", 0.1652], ["Y", "1b", 0, 0, 0.5], ["Sb", "2d", "1/3", "2/3", 0.7397]], "relaxed_in": "r²SCAN", "before_relaxation": {"source": "a calculated one, made by putting other elements into a structure from the Materials Project or the Crystallography Open Database and relaxing it with the learned potential PET-OMat", "space_group": "P-3m1", "cell": {"a": 4.638, "c": 7.402}, "sites": [["Na", "1a", 0, 0, 0], ["Li", "2d", "1/3", "2/3", 0.1725], ["Y", "1b", 0, 0, 0.5], ["Sb", "2d", "1/3", "2/3", 0.739]]}}, "values": {"formation_energy_eV_per_atom": -0.937, "energy_above_hull_meV_per_atom": 0, "cohesive_energy_eV_per_atom": 3.18, "band_gap_eV": 0.22, "gap_is_direct": false, "least_direct_gap_eV": 1.07, "density_g_per_cm3": 4.48, "volume_Å3_per_atom": 22.81, "magnetic_order": "none", "formation_energy_with_spin_orbit_eV_per_atom": -0.937, "band_gap_with_spin_orbit_eV": 0.09, "least_direct_gap_with_spin_orbit_eV": 0.94, "dimensions_of_bonding": 3, "is_polar": false, "nearest_neighbours_Å": {"Li–Sb": 2.76, "Na–Li": 2.93, "Y–Sb": 3.2}, "neighbours": {"Na": "6 Li at 2.93 Å, 6 Sb at 3.29 Å and 2 Y at 3.70 Å", "Li": "4 Sb (3 at 2.76 and 1 at 3.15 Å), 3 Na at 2.93 Å, 3 Li at 3.62 Å and 3 Y at 3.64 Å", "Y": "6 Sb at 3.20 Å, 6 Li at 3.64 Å and 2 Na at 3.70 Å", "Sb": "4 Li (3 at 2.76 and 1 at 3.15 Å), 3 Y at 3.20 Å and 3 Na at 3.29 Å"}, "lowest_mixture_of_other_formulas": [{"formula": "Li3YSb2", "space_group": "P-3m1", "share_of_atoms": 0.5, "formation_energy_eV_per_atom": -0.976, "structure_is_from": "the Materials Project"}, {"formula": "Na2LiSb", "space_group": "P6_3/mmc", "share_of_atoms": 0.333, "formation_energy_eV_per_atom": -0.642, "structure_is_from": "OQMD"}, {"formula": "YSb", "space_group": "Fm-3m", "share_of_atoms": 0.167, "formation_energy_eV_per_atom": -1.399, "structure_is_from": "the Materials Project"}], "energy_above_that_mixture_meV_per_atom": -2}, "notes_on_the_results": {"notes": ["With a gap as narrow as this crystal's, r²SCAN can put the wrong valley lowest, as it does in Ge.", "The formation energy is relative to bcc Na, bcc Li, hcp Y (ferromagnetic in r²SCAN, unlike the real metal; the moments lower that metal by about 40 meV per Y atom) and rhombohedral Sb.", "No moments survive from a start with parallel spins.", "The band gap is indirect, from Γ to L. The least direct gap lies at Γ.", "In r²SCAN, a gap as narrow as this crystal's is often half the real one, or less."]}, "run_times": {"relaxation_and_ground_state": ["The learned potential PET-MAD, first guess at the structure, which DFT may not use (6 atoms): 12 s on 4 vCPUs (AMD EPYC).", "r²SCAN single point, 6 runs (6 atoms): from 5 s (320 k-points) to 13 s (384 k-points) on 4 vCPUs (Intel Xeon), summing to 51 s.", "r²SCAN relaxation (6 atoms, 196 k-points, 5 steps): 28 s on 4 vCPUs (Intel Xeon).", "r²SCAN single point with band energies, 2 runs (6 atoms, 240 k-points): 5 s (bands at 37 k-points) and 11 s (bands at 118 k-points) on 4 vCPUs (Intel Xeon).", "r²SCAN+SOC single point with band energies (6 atoms, 108 k-points, bands at 10 k-points): 9 s on 4 vCPUs (Intel Xeon).", "r²SCAN+SOC single point with band energies (6 atoms, 108 k-points, with a search for the band edges over many further k-points): 6 s on 16 vCPUs (Intel Xeon).", "Together these used 9.3 vCPU-minutes."]}}